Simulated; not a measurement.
{"formula": "Pd3Ge", "space_group": "Immm", "property": "optical response and colour of a metal", "method": {"name": "r²SCAN", "program": "dft", "known_error": "In our tests on 21 metals, its reflectance near 633 nm missed the measured one by 4 percentage points in the median, but by 19 to 28 in copper, TiN and AuAl₂, and in an earlier test by 38 in VN."}, "notes": ["The spectrum is that of independent particles, without local fields or spin–orbit coupling. The free electrons' damping isn't calculated, but taken as 0.1 eV. The transitions between bands are smeared by 0.1 eV, and their lifetimes, which would smooth peaks and dips, are left out.", "A reflectance is a flat surface's at normal incidence, and the colour is that of its mirror reflection in daylight. They and ε are means over polarisations. The film is free-standing and has that mean ε, and the sunlight is AM1.5G. The sphere is far smaller than the wavelength, and a value for a range is a mean over photon energy.", "The lowest plasmon is taken as the first energy at which ε₁ rises through zero with an ε₂ under 2, or under 5 if that zero is sharp. The strongest peak of energy loss can lie far higher. Over 8 eV ε₁ often grazes zero, so the plasmon can be many eV wide, and another zero could have counted. Its energy hasn't been tested against measurement."], "caution": "The crystal's structure or ground state is in some doubt; see the notes after the results.", "values": {"unscreened_plasma_energy_of_free_electrons_eV": 6.12, "least_unscreened_plasma_energy_over_polarisations_eV": 5.74, "polarisation_of_plasmon_and_onset": "along a", "lowest_plasmon_eV": 11.9, "interband_onset_eV": null, "reflectance_percent": {"450 nm": 44, "550 nm": 55, "633 nm": 63, "650 nm": 64}, "permittivity_at_633_nm": {"ε1": -8.5, "ε2": 13}, "interband_ε2": {"0.5 eV": 44, "0.75 eV": 21, "1 eV": 27, "1.25 eV": 27, "1.5 eV": 22, "2 eV": 12, "3 eV": 9.2, "5 eV": 6.2}, "plasmonic_quality_−ε1/ε2_at_633_nm": 0.64, "colour_CIELAB": {"L*": 79, "a*": 2, "b*": 11, "C*": 11}, "sunlight_absorbed_by_an_opaque_piece_percent": 36, "daylight_through_a_10_nm_film_percent": 35, "width_of_hyperbolic_range_eV": 0.0, "absorption_of_a_small_sphere_in_water_um2_per_um3": {"400 to 700 nm": 24, "700 to 1350 nm": 5.0}, "mean_interband_ε2_from_800_to_2500_nm": 26}, "structure": {"cell": {"a": 3.081, "b": 4.44, "c": 8.751}, "sites": [["Pd", "2a", 0, 0, 0], ["Pd", "4j", 0.5, 0, 0.2819], ["Ge", "2c", 0.5, 0.5, 0]], "relaxed_in": "r²SCAN", "starting_structure": "a calculated one from the Alexandria database"}, "ground_state": {"method": "r²SCAN", "program": "dft", "energy_above_hull_meV_per_atom": 88, "magnetic_order": "none"}, "notes_on_the_results": {"notes": ["The free electrons' plasma energy is 6.12 eV (6.6 along a, 5.7 along b and 5.9 along c). The plasmon is given for light polarised along a, where the crystal conducts best. That polarisation's ε₁ first rises through zero at 3.86 eV, but with an ε₂ of 7.2 that is too damped to count as a plasmon. The lowest zero that is sharp, or has little loss, is the plasmon at 11.90 eV.", "Up to 8 eV, the mean ε₂ of the transitions between bands has a local peak of 28 at 1.1 eV. For light polarised along a, the ε₂ of the transitions between bands is already over 1 at 0.3 eV, the lowest energy that is looked at, so no onset is given. A clear window, in which it stays under 1 just above the plasmon, is looked for only where the plasmon lies under 5 eV.", "At 633 nm, depending on the polarisation, it reflects 62% along a, 63% along b and 64% along c, a contrast of 3 points by the unrounded values.", "The absorption of a small sphere of it in water has no strong, clear peak between 0.5 and 5 eV, but rises to 58 μm² per μm³ by 5 eV. The sphere's plasmon needs ε₁ near −3.5 and a small ε₂.", "From 6.96 eV to 8 eV, the highest that is looked at, ε₁ is negative for one polarisation and positive for another, and that is the widest of several such stretches. But to count as hyperbolic it has to be larger in size than ε₂ in both, and no such range is 0.05 eV wide. Within that stretch it comes nearest at 7.99 eV, where ε is −0.75 + 5.3i along a, 0.35 + 3.9i along b and −0.22 + 4.3i along c.", "The remaining notes are on the crystal's structure and ground state.", "The crystal lies 88 meV per atom above another structure of this formula, one built by analogy with a form of Pd₃Si, in space group Pnma."]}, "run_times": {"this_property": ["r²SCAN single point with independent-particle optics (4 atoms, 1,024 k-points, 69 bands, k·p interpolation between the k-points): 68 s on 4 vCPUs (AMD EPYC)."]}}